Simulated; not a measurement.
{"material": "AlN with Sb on 33.3% of the cation sites, stress-free", "series": ["AlN with 16 X on cation sites, in a cell of 48 formula units, stress-free: the element X changes", "AlN with n Sb on cation sites, in a cell of 48 formula units, stress-free: the number n changes"], "method": "Plane-wave PAW DFT in our DFT code, with static nuclei, in a neutral periodic cell of 48 formula units, Al32Sb16N48. Structures were searched with the learned potential PET-MAD, which also proposed the steps, and relaxed on r²SCAN+rVV10's forces at the k-point (¼, ¼, ¼). Values in r²SCAN, PBEsol and LDA are each relaxed again in that functional, on its own lattice, and HSE06's are single points on the r²SCAN+rVV10 structures. Energies, gaps and charges are taken on four k-points that include Γ, after a search for lower electronic states, which also tries spin in the main method, and in the others if the gap is narrow. A gap is between the last filled and the first empty level there, a defect's included. The smooth cutoff is centred at 570 eV, or 510 eV in HSE06. The cell's size and c/a are free, and it keeps its hexagonal or cubic shape. The cations are in one fixed quasi-random arrangement. Coordinations are Hoppe's effective ones, with their weighted bond lengths. The layered structure is the wurtzite's own cell, relaxed with each column's mean buckling held at zero, so it needn't be a minimum. Rock salt and zinc blende have a quasi-random arrangement of their own. Two cells' levels are lined up by the mean electrostatic potential at their N atoms. There is no vibrational, surface or interface energy.", "known_errors": ["The checks against measurements give mean differences, for r²SCAN+rVV10 unless another method is named. Our marks were set beforehand. A value's is in brackets, and changes between compositions or stresses have to be within 50% of their size, with 80% going the right way.", "The lattice constant a, against AlScN and GaScN films: 0.8% off on 13 values (mark 1%); the changes are 31% off; 9 of 9 go the right way. This met our marks.", "The ratio c/a, against AlScN, AlBN, GaScN and ZnMgO films: 0.9% off on 20 values (mark 1.5%); the changes are 33% off; 12 of 12 go the right way. This met our marks.", "The HSE06 gap, against AlScN, AlBN, AlYN and ZnMgO films: 12% off on 13 values (mark 10%); the changes are 39% off; 7 of 8 go the right way. This missed our marks.", "The dopant's share past which rock salt is lower than wurtzite, against where it first appears in films: 33% off on 4 values (mark 25%). This missed our marks. It's 49% against 35 to 40% in AlScN, 37% against 58% in ZnMgO, and 19% against 30% in AlCrN.", "Other dopants weren't checked, nor the effects of vacancies or strain.", "VASP's r²SCAN+rVV10 differs by 1% on 7 energies (of 339 meV per formula unit on average).", "In undoped crystals, on 33 energies (of 350 meV per formula unit on average), the differences from the RPA are 3% for r²SCAN+rVV10, 5% for r²SCAN, 9% for PBEsol, 6% for LDA and 4% for HSE06.", "A doped cell's stress-free phases are searched twice, the second time harder. So a lower form may remain.", "Another quasi-random arrangement of the dopants changed 36 energies between phases by 5% on average, and 27 meV per formula unit at most."], "changes": {"from": "AlN, stress-free", "the wurtzite phase's gap, in eV": {"r²SCAN+rVV10": -4.33, "r²SCAN": -4.34, "PBEsol": -3.74, "LDA": -4.04, "HSE06": -4.82, "methods_agree_on_the_sign": "yes"}, "the wurtzite phase's last filled and first empty levels, in eV": {"HSE06": [2.93, -1.88]}}, "phases": {"wurtzite": {"search": "PET-MAD relaxed 67 starts, of which 59 kept this phase, and r²SCAN+rVV10 refined 2.", "r²SCAN+rVV10": {"a_A": 3.272, "c_A": 5.341, "c_over_a": 1.632, "mean_u": 0.377, "least_and_most_buckling_of_a_column_A": [0.12, 1.0], "volume_per_cation_site_A3": 24.75, "by_element": {"Al": {"coordination": 4.0, "bond_A": 1.919, "bader_charge_e": 2.49}, "Sb": {"coordination": 3.1, "bond_A": 2.12, "bader_charge_e": 1.49}, "N": {"coordination": 3.5, "bond_A": 1.949, "bader_charge_e": -2.15}}}, "r²SCAN": {"a_A": 3.279, "c_A": 5.353}, "PBEsol": {"a_A": 3.276, "c_A": 5.338}, "LDA": {"a_A": 3.25, "c_A": 5.298}, "gap_eV": {"r²SCAN+rVV10": 0.56, "r²SCAN": 0.56, "PBEsol": 0.37, "LDA": 0.38, "HSE06": 0.81}}, "layered hexagonal (held flat)": {"not_found": "In r²SCAN+rVV10 it distorted past our own limit of 0.40 Å rms. It ended 0.48 Å rms from that lattice's sites. That end lies at +261.1 meV per formula unit from the wurtzite phase."}, "rock salt": {"search": "PET-MAD relaxed 27 starts, of which 0 kept this phase, and r²SCAN+rVV10 refined 2.", "not_found": "In r²SCAN+rVV10 it distorted past our own limit of 0.40 Å rms. It ended 0.73 Å rms from that lattice's sites. That end lies at +316.1 meV per formula unit from the wurtzite phase."}, "zinc blende": {"search": "PET-MAD relaxed 27 starts, of which 0 kept this phase, and r²SCAN+rVV10 refined 2.", "not_found": "In r²SCAN+rVV10 it distorted past our own limit of 0.40 Å rms. It ended 0.52 Å rms from that lattice's sites. That end lies at +23.1 meV per formula unit from the wurtzite phase."}}, "r²SCAN+rVV10_structure_of_the_wurtzite_phase": {"cell_A": [[9.815, 0.0, 0.0], [0.0, 11.333, 0.0], [0.0, 0.0, 10.682]], "fractional_positions": {"Al": "0.0084 0.0198 0.9912; 0.1419 0.2611 0.0050; 0.9973 0.1662 0.2518; 0.9904 0.0111 0.5052; 0.1553 0.2341 0.5228; 0.9874 0.1609 0.7600; 0.1468 0.4009 0.7269; 0.0295 0.6777 0.2684; 0.1594 0.9323 0.2597; 0.9884 0.4912 0.5154; 0.9831 0.6625 0.7480; 0.1475 0.9223 0.7406; 0.3242 0.1714 0.2798; 0.5029 0.3991 0.2549; 0.5115 0.2469 0.4752; 0.3128 0.4862 0.9856; 0.4940 0.7393 0.9896; 0.5144 0.9374 0.2517; 0.5387 0.7696 0.4919; 0.5031 0.9074 0.7185; 0.8194 0.2488 0.9961; 0.6749 0.1660 0.2689; 0.6852 0.0121 0.5071; 0.8394 0.2496 0.5063; 0.6803 0.1631 0.7392; 0.8289 0.4101 0.7404; 0.6552 0.4923 0.9844; 0.8477 0.9323 0.2670; 0.6687 0.5021 0.4985; 0.8513 0.7576 0.4753; 0.6783 0.6719 0.7317; 0.8363 0.9146 0.7311", "Sb": "0.1752 0.4261 0.2455; 0.9725 0.4882 0.0045; 0.1484 0.7494 0.0258; 0.1847 0.7443 0.5152; 0.3318 0.9556 0.0024; 0.4779 0.2714 0.0316; 0.3380 0.9831 0.4680; 0.3106 0.1395 0.7836; 0.5075 0.4072 0.7356; 0.3639 0.6907 0.2489; 0.3125 0.4955 0.4965; 0.3295 0.7010 0.7725; 0.6623 0.9959 0.9922; 0.8481 0.4232 0.2424; 0.8180 0.7531 0.9995; 0.7164 0.6580 0.2474", "N": "0.0046 0.0067 0.1826; 0.1614 0.2358 0.1901; 0.9988 0.1675 0.4381; 0.1409 0.3944 0.5154; 0.9899 0.0051 0.6814; 0.1478 0.2310 0.7023; 0.9852 0.1801 0.9443; 0.1436 0.4179 0.9210; 0.0991 0.5757 0.1394; 0.1788 0.7746 0.2259; 0.0148 0.6442 0.4423; 0.1362 0.9235 0.4388; 0.9858 0.5001 0.6928; 0.1307 0.7644 0.7833; 0.9313 0.6346 0.9091; 0.1726 0.0104 0.8848; 0.3331 0.0065 0.2701; 0.4995 0.2335 0.2770; 0.3230 0.1714 0.4643; 0.5066 0.4212 0.4383; 0.3225 0.9380 0.6487; 0.5386 0.2514 0.6634; 0.3081 0.2315 0.9415; 0.4893 0.4335 0.9185; 0.3586 0.4159 0.1374; 0.4847 0.8074 0.1492; 0.3655 0.7688 0.4200; 0.5424 0.9332 0.4315; 0.3257 0.4543 0.6848; 0.5449 0.7599 0.6596; 0.3253 0.6500 0.9760; 0.4304 0.8481 0.8696; 0.6836 0.0091 0.1980; 0.8294 0.2366 0.1875; 0.6863 0.1676 0.4480; 0.8252 0.4122 0.4583; 0.6678 0.0009 0.6870; 0.8419 0.2474 0.6857; 0.6897 0.1558 0.9162; 0.7927 0.3975 0.9113; 0.6493 0.4412 0.1551; 0.8759 0.7722 0.2806; 0.6828 0.6635 0.4445; 0.8378 0.9315 0.4499; 0.6713 0.5063 0.6783; 0.8424 0.7525 0.6725; 0.6452 0.6590 0.9182; 0.8613 0.9236 0.9152"}}, "run_times": ["one phase's search with PET-MAD, and its r²SCAN+rVV10 relaxations in our DFT code, 6 runs (96 atoms): 445 to 1,099 s each on 8 vCPUs (AMD EPYC, AMD EPYC 9755, Intel Xeon).", "relaxations in our DFT code, with steps from PET-MAD, with no result as it ran out of memory: 153 s on 8 vCPUs (AMD EPYC 9755).", "one route's r²SCAN+rVV10 relaxations and elastic bands in our DFT code, with starts and steps from PET-MAD (96 atoms): 910 s on 16 vCPUs (Intel Xeon 6975P-C).", "r²SCAN+rVV10 single points in our DFT code, with a search for lower electronic states and Bader charges (96 atoms): 519 s on 8 vCPUs (AMD EPYC 9755).", "the phases, bands and saddle relaxed again in r²SCAN, in our DFT code, with steps from PET-MAD (96 atoms): 201 s on 8 vCPUs (Intel Xeon).", "r²SCAN single points in our DFT code, with a search for lower electronic states (96 atoms): 151 s on 8 vCPUs (AMD EPYC 9755).", "the phases, bands and saddle relaxed again in PBEsol, in our DFT code, with steps from PET-MAD (96 atoms): 73 s on 8 vCPUs (AMD EPYC).", "PBEsol single points in our DFT code, with a search for lower electronic states (96 atoms): 87 s on 8 vCPUs (AMD EPYC 9755).", "the phases, bands and saddle relaxed again in LDA, in our DFT code, with steps from PET-MAD (96 atoms): 127 s on 8 vCPUs (Intel Xeon).", "LDA single points in our DFT code, with a search for lower electronic states (96 atoms): 109 s on 8 vCPUs (AMD EPYC 9755).", "HSE06 single points in our DFT code, with a search for lower electronic states (96 atoms): 26 s on one H100."]}